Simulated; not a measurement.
{"material": "amorphous Hf₆₇Al₃₃ oxide", "family": "amorphous high-κ oxides", "design": {"base": "Hf", "second": "Al", "second_percent": 33, "third": null, "third_percent": 0, "fourth": null, "fourth_percent": 0, "nitrogen": 0}, "nominal_atomic_percent": {"Al": 11.64, "Hf": 23.63, "O": 64.73}, "method": "The learned potential PET-MAD-S 1.6 cooled 6 melts of about 102 atoms (starting temperature 4100 to 4400 K) at 90 to 98 K/ps, with its pressure corrected to DFT's, to 45% of their starting temperature, and then to 300 K in a few ps. r²SCAN+rVV10 then relaxed each glass's atoms and volume at 0 K. Springs kept the hot anions from pairing. So fast a quench leaves more disorder than a real glass has, and the composition may really crystallise or unmix. VASP then calculated the cells in r²SCAN+rVV10 at one k-point, without spin. A cell counts as relaxed if no force is over 0.15 eV/Å. A learned potential proposes how the ions follow a strain or a field, and directions in which it slides are pinned. That can leave one cell's modulus a fifth too high. The moduli are Voigt's averages, an upper bound. Neighbours are counted within 1.32 times the cation's usual distance to its three nearest anions, and their means are over the cations. The mean bond length averages each kind of bond's median. The formation energy is from the elements' crystals and molecules, whose runs had their own cutoff and k-meshes, with no correction. The electrons' responses are plain r²SCAN's. The spectrum is of independent electrons on a finer mesh, with the empty bands raised by HSE06's shift. Tauc's line is fitted where α is 30,000 to 200,000 per cm, and no gap is given where it ends well below the cells' lowest transitions. The index is at 633 nm, from ε∞ in a finite field, with that spectrum's dispersion.", "check_against_measurements": {"summary": "Against measurements on dense films and bulk glasses of oxides and oxynitrides, this method's mean error, and its root-mean-square error in a change, were: density 1% low and 5% (45 cases); Young's modulus 18% low and 21% (29 cases); index 1% high and 3% (34 cases); dielectric constant κ 3% low and 37% (76 cases); Tauc gap 13% low and 23% (31 cases, and 1 with no value). Over amorphous materials of all sorts, they were 1% high and 2% for 50 bond lengths, and 1% high and 13% for 53 coordination numbers. No formation energy or thermal conductivity was compared.", "properties": {"density": {"bar": "met", "least_change_taken_as_resolved": "12%"}, "Young's modulus": {"bar": "missed, with an error in a change of 21% (23% among films), against a bar of 11% and 64% for predicting no change", "least_change_taken_as_resolved": "26%"}, "refractive index": {"bar": "missed, with an error in a change of 4.1% among films, against a bar of 3.5% and 19% for predicting no change", "least_change_taken_as_resolved": "7%"}, "dielectric constant κ": {"bar": "missed, with an error in a change of 37% (45% among films), against a bar of 15% and 90% for predicting no change", "least_change_taken_as_resolved": "57%"}, "Tauc gap": {"bar": "missed, with an error in a change of 23%, against a bar of 9% and 39% for predicting no change", "least_change_taken_as_resolved": "26%"}, "mean bond length": {"bar": "missed, with an error in a change of 2.7% among films, against a bar of 2% and 22% for predicting no change", "least_change_taken_as_resolved": "4%"}, "mean coordination number": {"bar": "missed, with an error in a change of 13% (15% among films), against a bar of 10% and 69% for predicting no change", "least_change_taken_as_resolved": "17%"}}}, "density_g_per_cm3": {"mean": 7.793, "standard_error": 0.066, "cells": 6}, "youngs_modulus_gpa": {"mean": 152.087, "standard_error": 9.032, "cells": 5}, "refractive_index": {"mean": 1.98, "standard_error": 0.01, "cells": 4}, "static_dielectric_constant": {"mean": 15.463, "standard_error": 0.869, "cells": 4}, "tauc_gap_ev": {"mean": 5.676, "standard_error": 0.045, "cells": 4}, "mean_coordination": {"mean": 5.824, "standard_error": 0.067, "cells": 6}, "mean_bond_length_angstrom": {"mean": 2.026, "standard_error": 0.002, "cells": 6}, "formation_energy_ev_per_atom": {"mean": -3.571, "standard_error": 0.006, "cells": 6}, "reuss_lower_bound_on_youngs_modulus_gpa": 124.709, "neighbours": {"Al": {"O": {"number": 4.625, "median_distance_angstrom": 1.815}}, "Hf": {"O": {"number": 6.424, "median_distance_angstrom": 2.103}}, "O": {"Al": {"number": 0.841, "median_distance_angstrom": 1.815}, "Hf": {"number": 2.336, "median_distance_angstrom": 2.103}}}, "spectrum": {"note": "Near and below the gap it includes the defect states that so fast a quench leaves.", "photon_energy_ev": [4.7, 5.2, 5.7, 6.2, 6.7, 7.2, 7.7, 8.2, 8.7], "epsilon_2": [0.0, 0.0, 0.045, 0.322, 1.051, 2.313, 3.432, 4.279, 4.566]}, "notes_on_the_results": {"remarks": ["Cell 5 gave no elastic constants. They came out unstable, which this method's noise can cause.", "HSE06's highest filled and lowest empty levels at Γ, which may be a defect's, lie 5.66, 5.65, 5.57, 5.43 eV apart in the cells. It puts the six levels on each side of the gap 1.13 eV further apart, on average, than r²SCAN does.", "Tauc's line is fitted to the cells' mean r²SCAN spectrum of independent electrons, raised by that much, where α is 30,000 to 200,000 cm⁻¹. α first reaches 10,000 cm⁻¹ at 5.85 eV and 100,000 cm⁻¹ at 6.55 eV.", "The cells' own indices are 1.968, 1.973, 2.009, 1.969, and those cells' mean density is 7.834 g/cm³."]}, "run_times": ["melt and quench on the learned potential PET-MAD-S 1.6 (with VASP's single points, to correct its pressure), 6 runs (102 atoms): 4,444 to 5,079 s each on 4 vCPUs (AMD EPYC).", "r²SCAN+rVV10 relaxation in VASP, 6 runs (102 atoms): 190 to 485 s each on 16 vCPUs (AMD EPYC, Intel Xeon).", "r²SCAN response to a field in VASP, 4 runs (102 atoms): 680 to 2,172 s each on 16 vCPUs (AMD EPYC, Intel Xeon).", "r²SCAN+rVV10 force constants in VASP, 4 runs (102 atoms): 431 to 761 s each on 16 vCPUs (AMD EPYC).", "r²SCAN+rVV10 elastic constants in VASP, 5 runs (102 atoms): 866 to 2,254 s each on 16 vCPUs (AMD EPYC, Intel Xeon).", "HSE06 levels in VASP, 4 runs (102 atoms): 138 to 263 s each on 16 vCPUs (AMD EPYC, Intel Xeon).", "r²SCAN optical spectrum in VASP, 4 runs (102 atoms): 294 to 1,112 s each on 16 vCPUs (AMD EPYC).", "r²SCAN+rVV10 elastic constants in VASP, with no result: 1,094 s on 16 vCPUs (AMD EPYC)."]}